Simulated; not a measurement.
{"formula": "Ba4ZnSi3", "space_group": "Pmm2", "property": "electric field gradients and quadrupole couplings", "method": {"name": "r²SCAN", "program": "dft", "known_error": "In our tests on 74 crystals, 83 quadrupole couplings of various elements lay typically 10% from the measured ones, and within 25% four times in five, though small ones can be far off."}, "notes": ["The gradients are for atoms at rest. Vzz is the tensor's principal value of largest size. A coupling is the size of eQVzz/h, for the isotope's tabulated quadrupole moment Q (Stone, IAEA, INDC(NDS)-0833, 2021). A site's number counts its element's sites in the structure's order."], "caution": "Some of these results are doubtful; see the notes after them.", "structure": {"cell": {"a": 4.288, "b": 4.946, "c": 12.438}, "sites": [["Ba", "1a", 0, 0, 0], ["Ba", "1b", 0, 0.5, 0.4805], ["Ba", "1c", 0.5, 0, 0.2699], ["Ba", "1d", 0.5, 0.5, 0.7687], ["Zn", "1a", 0, 0, 0.6731], ["Si", "1b", 0, 0.5, 0.1888], ["Si", "1c", 0.5, 0, 0.5668], ["Si", "1d", 0.5, 0.5, 0.0788]], "relaxed_in": "r²SCAN", "starting_structure": "a calculated one from the Alexandria database"}, "values": {"sites": {"Ba1": {"Vzz_1e21_V_per_m2": 2.95, "asymmetry": 0.12, "isotope": "137Ba", "quadrupole_coupling_size_MHz": 16.8, "highest_NQR_line_MHz": 8.43}, "Ba2": {"Vzz_1e21_V_per_m2": -7.07, "asymmetry": 0.62, "isotope": "137Ba", "quadrupole_coupling_size_MHz": 40.3, "highest_NQR_line_MHz": 21.4}, "Ba3": {"Vzz_1e21_V_per_m2": -1.14, "asymmetry": 0.46, "isotope": "137Ba", "quadrupole_coupling_size_MHz": 6.51, "highest_NQR_line_MHz": 3.37}, "Ba4": {"Vzz_1e21_V_per_m2": 7.88, "asymmetry": 0.14, "isotope": "137Ba", "quadrupole_coupling_size_MHz": 45.0, "highest_NQR_line_MHz": 22.6}, "Zn": {"Vzz_1e21_V_per_m2": 10.0, "asymmetry": 0.45, "Vzz_axis": "along b", "isotope": "67Zn", "quadrupole_coupling_size_MHz": 29.5, "highest_NQR_line_MHz": 8.53}, "Si1": {"Vzz_1e21_V_per_m2": 3.75, "asymmetry": 0.91}, "Si2": {"Vzz_1e21_V_per_m2": -0.59, "asymmetry": 0.64}, "Si3": {"Vzz_1e21_V_per_m2": -3.91, "asymmetry": 0.87}}}, "ground_state": {"method": "r²SCAN", "program": "dft", "energy_above_hull_meV_per_atom": 50, "magnetic_order": "none"}, "notes_on_the_results": {"notes": ["At Ba1, Ba2, Ba3, Ba4, Si1, Si2 and Si3, a coarser mesh of k-points may change the gradient by up to a quarter, or by 0.04 × 10²¹ V/m² where it is small.", "Where the asymmetry is near 1, Vzz's sign and axis say little."]}, "run_times": {"this_property": ["r²SCAN single point with electric field gradients, 2 runs (8 atoms): 20 s (720 k-points) and 27 s (1,540 k-points) on 16 vCPUs (AMD EPYC)."]}}